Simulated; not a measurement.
{"formula": "CuMoO4", "space_group": "P-1", "property": "altermagnetism and spin splitting", "method": {"name": "r²SCAN+U (U = 3 eV on Cu and 2.7 eV on Mo)", "program": "dft", "known_error": "Its classing of a given order agreed with a second analysis for all 137 antiferromagnets in our tests, so it is as sure as the calculated order and structure."}, "notes": ["The remaining notes are on the crystal's structure and ground state.", "A crystal with this formula and space group has been made, but this one began from another, predicted structure, and needn't have the same arrangement of atoms.", "In our tests on ten oxides and oxychlorides of divalent Cu, the gap in r²SCAN with a U missed measured ones by 0.4 eV on average, and was from 1.0 too narrow to 0.4 too wide.", "r²SCAN+U can choose the wrong magnetic order, or give one to a crystal that really has none."], "structure": {"cell": {"a": 5.154, "b": 5.308, "c": 5.804, "alpha": 113.42, "beta": 92.65, "gamma": 95.43}, "sites": [["Cu", "2i", 0.2398, 0.0426, 0.1491], ["Mo", "2i", 0.2425, 0.4445, 0.7951], ["O", "2i", 0.0734, 0.7341, 0.2161], ["O", "2i", 0.1557, 0.7675, 0.7982], ["O", "2i", 0.3459, 0.2618, 0.5016], ["O", "2i", 0.4044, 0.3032, 0.0252]], "relaxed_in": "r²SCAN+U (U = 3 eV on Cu and 2.7 eV on Mo)", "starting_structure": "a calculated one from the Open Quantum Materials Database"}, "values": {"is_altermagnet": false, "largest_spin_moment_within_a_sphere_μB": 0.7}, "ground_state": {"method": "r²SCAN+U", "program": "dft", "energy_above_hull_meV_per_atom": 32, "magnetic_order": "antiferromagnetic"}, "notes_on_the_results": {"notes": ["In the calculated order, spins are parallel out to 5.15 Å, and opposed in all of the Cu–Cu pairs at 5.31 Å and in all at 5.59 Å. The real crystal's pattern can be another.", "It isn't an altermagnet, since a translation takes one spin's atoms to the other's, which makes the two spins' bands the same at every k-point. None of the orders that were searched is one.", "The remaining notes are on the crystal's structure and ground state.", "The crystal lies 32 meV per atom above another structure of this formula, a measured one (COD 1535336) in space group P-1 too but with its atoms arranged differently."]}}